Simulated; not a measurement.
{"material": "amorphous SiO₂/largely crystalline HfO₂ with an oxide layer of 75% Tb and 25% Sc", "family": "dipole layers between amorphous silica and largely crystalline hafnia", "design": {"dopant": "Sc", "codopant": "Tb", "share": 75}, "added_cations_1e14_per_cm2": {"Sc": 1.81, "Tb": 5.44}, "method": "Learned potentials made this structure. NEP89 quenched the two films, and PET-MAD relaxed them, and then, with every mass set to 25 u, melted the middle of the stack at 5000 K, held it at 3200 K for 4.5 ps, cooled it to 1400 K in 9 ps and then to 100 K, and relaxed it. r²SCAN in our DFT code at 500 eV (PAW, Γ point, dipole correction) then relaxed it for up to 12 steps, towards 0.12 eV/Å. Atoms tagged 0 stayed where the potentials put them, and those tagged 2 moved as one body. The undoped stacks' and crystalline oxides' values were calculated beforehand in our DFT code, with the same PAW files. A threshold shift is the vacuum step of a blank, which is the same stack with a layer of HfO₂, less this stack's. The learned potential is poor for open 4f shells, so it melted Y in place of Tb, and only the DFT relaxation tells the two apart. There Tb is trivalent, with its 4f electrons held in the core, so their levels are left out of the gap.", "check_against_measurements": "This method missed its check: for six elements, differences between mean shifts were 0.32 V off, where 0.25 was allowed and predicting no change gives 0.44. That supports a large change's direction, and not its size. The other quantities are unchecked. Measured with Sc alone, in other stacks: −0.05 V for a whole film of its oxide, with fixed charge taken out (Adachi et al., ECS Transactions 11(4), 157, 2007). No measured shift was compared for Tb.", "limits": "There is no silicon channel, gate metal or fixed charge, and the layer was put at the interface by hand. The potentials have no explicit long-range electrostatics. PET-MAD's energies favour large dipoles more than r²SCAN's do, so it probably exaggerates differences between layers. The slab's free faces can set its gap. The melt's height is fixed by an assumed volume for each oxide, which the added thickness mostly repeats.", "note": "This is one small glass. Its step scatters from glass to glass by 0.6 to 1.2 V, depending on the layer, so only the mean of many is a prediction. A state's shares are as our DFT code divides it among the atoms, and another division would give other shares.", "caution": "Some of these results are doubtful; see the notes after them.", "zero_of_the_shifts": "The blank only adds HfO₂ to HfO₂, which should shift nothing, yet its vacuum step lies 0.26 ± 0.05 V from that of the stack with no layer, for an unknown cause. So the zero of these shifts is unsure by about that much, and those from the blank were mostly more negative than the measured ones. This layer's mean shift is negative from the blank and positive from the stack with no layer, so the calculation doesn't show which way it moves a threshold.", "threshold_shift_of_all_cells_V": {"mean": -0.254, "standard_error": 0.078, "cells": 127, "mean_from_the_stack_with_no_layer": 0.014}, "r2SCAN": {"vacuum_step_hafnia_less_silica_eV": 0.916, "slab_gap_eV": 4.135, "highest_filled_state_shares": {"Si": 0.0, "O": 0.95, "Hf": 0.05, "Tb": 0.0, "Sc": 0.0}, "lowest_empty_state_shares": {"Si": 0.18, "O": 0.64, "Hf": 0.03, "Tb": 0.1, "Sc": 0.04}, "threshold_shift_V": -1.313, "largest_force_left_eV_per_angstrom": 0.103, "dopants": {"Sc": {"effective_coordination_number": 4.68, "oxygen_bond_angstrom": 2.082, "share_of_its_oxygens_on_Si": 0.8, "share_of_its_oxygens_on_Hf": 0.2}, "Tb": {"effective_coordination_number": 5.4, "oxygen_bond_angstrom": 2.281, "share_of_its_oxygens_on_Si": 0.48, "share_of_its_oxygens_on_Hf": 0.56}}, "Si_O_Si_bridges": 39, "oxygens_on_one_Si": 18, "O_O_bonds": 0}, "structure_from_the_learned_potentials": {"cell_angstrom": [10.5, 10.5, 30.0], "elements": "Si O O Si Si Si Si O O Si Si O Si O O O O O O Si O O Si O O O O Si O Si O Si O O O O O O Si O O O Si O Si O Si Si O Si O Si Si O O Si O O O O O O O Si O Si O O O O O O O O O O Hf O O O O O O Hf Hf O Hf Hf Hf Hf O Hf O O Hf Hf Hf O O O O O O Hf Hf O O O O O O O Hf O O Hf O O O O O Hf O Hf O O O O O O O Hf O Hf O Hf Hf O O O Hf O Hf Hf Tb O Sc O O Tb O O O Tb O Tb O Tb O O Sc Tb O O", "tags": "11100111110010101000110110011010100010101011100001110010100110110111010111121121121111111211121121112122112111212211122121112212122112112111221111111111111111111111", "positions_angstrom": [[2.692, 2.621, 16.194], [3.358, 2.884, 10.532], [6.81, 8.665, 11.598], [3.596, 3.694, 6.639], [5.059, 10.08, 8.459], [6.97, 4.589, 14.545], [3.983, 5.837, 11.492], [1.99, 2.932, 12.954], [10.352, 1.801, 11.783], [1.928, 7.45, 15.144], [6.963, 6.134, 8.226], [6.933, 4.547, 8.517], [9.74, 0.356, 11.339], [4.485, 0.013, 5.248], [6.861, 3.813, 13.1], [4.47, 0.942, 7.762], [4.156, 2.865, 15.466], [0.477, 1.61, 7.906], [4.698, 9.013, 7.311], [1.615, 8.083, 7.098], [5.35, 4.986, 11.397], [10.246, 5.85, 9.38], [4.222, 6.594, 6.592], [0.194, 4.405, 11.868], [8.65, 4.076, 10.39], [10.227, 4.294, 7.248], [6.672, 10.283, 8.625], [5.784, 8.076, 10.499], [4.59, 2.693, 12.675], [5.058, 1.201, 6.245], [7.462, 7.286, 16.922], [3.952, 9.093, 5.847], [10.07, 0.032, 9.77], [4.401, 7.62, 5.311], [2.312, 8.982, 5.888], [0.42, 6.954, 7.025], [3.235, 5.57, 12.862], [8.428, 6.353, 7.524], [2.992, 4.007, 9.452], [5.656, 6.439, 7.334], [4.529, 7.396, 11.382], [4.059, 3.789, 8.186], [3.097, 2.223, 11.976], [10.271, 9.738, 12.383], [7.51, 3.382, 9.497], [4.502, 2.638, 5.795], [7.608, 0.792, 7.726], [0.862, 3.185, 7.723], [8.03, 2.126, 8.598], [6.923, 10.177, 12.251], [3.252, 6.6, 15.585], [9.717, 5.235, 10.82], [9.959, 5.845, 7.764], [2.048, 3.235, 6.623], [1.923, 8.19, 13.661], [10.395, 0.1, 8.159], [6.625, 7.096, 9.533], [1.39, 3.783, 9.15], [3.802, 5.15, 5.99], [4.787, 9.265, 9.855], [3.938, 10.308, 14.36], [8.996, 0.065, 7.297], [1.658, 8.693, 16.193], [5.818, 3.536, 11.894], [0.916, 9.347, 7.898], [0.34, 3.026, 12.725], [6.424, 2.809, 10.591], [8.106, 0.455, 11.469], [6.688, 1.162, 6.41], [3.147, 5.474, 10.142], [2.917, 7.122, 7.506], [8.216, 5.619, 14.681], [4.051, 0.044, 20.726], [1.712, 3.285, 20.0], [1.52, 0.72, 20.547], [6.894, 0.212, 24.752], [5.548, 6.613, 16.776], [9.302, 8.542, 15.094], [8.824, 5.989, 23.112], [7.976, 2.592, 17.847], [9.544, 4.823, 17.129], [10.088, 3.948, 22.37], [5.729, 4.77, 17.83], [9.244, 0.895, 18.414], [0.911, 8.739, 18.459], [5.335, 8.481, 16.117], [3.006, 1.486, 19.413], [5.858, 5.523, 19.875], [0.316, 2.302, 21.404], [5.421, 5.789, 23.621], [9.262, 7.448, 20.942], [5.845, 2.235, 21.673], [7.776, 6.038, 19.245], [3.734, 9.38, 23.58], [5.866, 10.175, 19.861], [10.476, 5.897, 21.741], [7.76, 7.567, 22.405], [4.193, 2.635, 20.467], [0.41, 10.488, 17.656], [6.473, 1.47, 19.798], [6.806, 4.79, 24.595], [1.262, 7.981, 20.317], [0.526, 7.49, 22.875], [5.654, 9.831, 23.561], [3.155, 7.18, 19.591], [6.92, 8.528, 20.573], [7.568, 2.655, 22.662], [6.309, 6.146, 21.808], [7.55, 9.874, 18.271], [3.822, 7.71, 21.362], [2.146, 2.452, 22.496], [10.276, 4.927, 19.792], [2.898, 0.524, 22.324], [6.219, 7.86, 23.732], [9.881, 7.608, 17.837], [8.283, 8.024, 19.127], [3.867, 5.268, 20.094], [6.539, 0.244, 21.944], [4.78, 4.076, 22.598], [9.716, 9.65, 19.713], [3.667, 6.52, 24.123], [3.084, 4.051, 21.572], [1.896, 4.014, 15.912], [9.24, 2.982, 16.047], [8.702, 9.246, 23.023], [10.046, 0.78, 22.467], [2.93, 8.89, 18.442], [9.058, 2.376, 24.701], [5.426, 0.266, 12.168], [1.994, 5.615, 22.089], [4.614, 1.266, 23.148], [8.541, 4.073, 19.168], [5.574, 5.355, 14.974], [8.336, 0.905, 23.582], [5.074, 7.186, 18.688], [10.404, 9.211, 21.732], [8.46, 4.032, 23.796], [9.374, 2.226, 19.988], [0.019, 2.589, 17.632], [6.89, 3.854, 20.326], [2.617, 7.648, 22.879], [1.612, 9.579, 22.628], [1.154, 4.301, 18.25], [9.281, 6.636, 16.122], [3.806, 9.914, 16.549], [9.257, 6.496, 11.681], [3.47, 4.805, 14.664], [5.866, 0.764, 16.062], [2.712, 0.703, 11.822], [7.313, 9.569, 15.944], [7.134, 10.266, 13.858], [9.011, 0.894, 16.178], [1.874, 6.137, 18.322], [3.551, 9.438, 12.498], [2.112, 1.163, 15.861], [0.338, 10.397, 15.424], [2.917, 2.82, 17.821], [10.156, 7.735, 13.119], [7.257, 3.344, 15.555], [0.564, 6.534, 15.046], [5.348, 1.112, 14.185], [5.786, 2.516, 17.442], [10.136, 2.916, 14.203], [4.492, 0.652, 18.276]]}, "structure_after_r2SCAN": {"cell_angstrom": [10.5, 10.5, 30.0], "elements": "Si O O Si Si Si Si O O Si Si O Si O O O O O O Si O O Si O O O O Si O Si O Si O O O O O O Si O O O Si O Si O Si Si O Si O Si Si O O Si O O O O O O O Si O Si O O O O O O O O O O Hf O O O O O O Hf Hf O Hf Hf Hf Hf O Hf O O Hf Hf Hf O O O O O O Hf Hf O O O O O O O Hf O O Hf O O O O O Hf O Hf O O O O O O O Hf O Hf O Hf Hf O O O Hf O Hf Hf Tb O Sc O O Tb O O O Tb O Tb O Tb O O Sc Tb O O", "tags": "11100111110010101000110110011010100010101011100001110010100110110111010111121121121111111211121121112122112111212211122121112212122112112111221111111111111111111111", "positions_angstrom": [[2.892, 2.452, 16.001], [3.394, 2.878, 10.474], [6.858, 8.72, 11.521], [3.596, 3.694, 6.639], [5.059, 10.08, 8.459], [7.098, 4.406, 14.417], [4.056, 5.813, 11.435], [2.037, 2.964, 12.856], [10.456, 1.886, 11.588], [2.097, 7.334, 14.92], [6.963, 6.134, 8.226], [6.933, 4.547, 8.517], [9.862, 0.403, 11.311], [4.485, 0.013, 5.248], [6.958, 3.647, 12.964], [4.47, 0.942, 7.762], [4.347, 2.708, 15.286], [0.477, 1.61, 7.906], [4.698, 9.013, 7.311], [1.615, 8.083, 7.098], [5.419, 4.956, 11.347], [10.264, 5.856, 9.366], [4.222, 6.594, 6.592], [0.218, 4.476, 11.824], [8.657, 4.065, 10.365], [10.227, 4.294, 7.248], [6.672, 10.283, 8.625], [5.836, 8.082, 10.466], [4.596, 2.719, 12.618], [5.058, 1.201, 6.245], [7.686, 7.14, 16.742], [3.952, 9.093, 5.847], [10.168, -0.021, 9.764], [4.401, 7.62, 5.311], [2.312, 8.982, 5.888], [0.42, 6.954, 7.025], [3.271, 5.527, 12.768], [8.428, 6.353, 7.524], [2.994, 4.016, 9.438], [5.656, 6.439, 7.334], [4.626, 7.359, 11.339], [4.059, 3.789, 8.186], [3.138, 2.22, 11.916], [10.413, 9.86, 12.424], [7.511, 3.378, 9.481], [4.502, 2.638, 5.795], [7.608, 0.792, 7.726], [0.862, 3.185, 7.723], [8.03, 2.126, 8.598], [7.034, 10.243, 12.136], [3.401, 6.483, 15.376], [9.692, 5.25, 10.794], [9.959, 5.845, 7.764], [2.048, 3.235, 6.623], [2.102, 8.148, 13.47], [10.395, 0.1, 8.159], [6.678, 7.12, 9.501], [1.39, 3.783, 9.15], [3.802, 5.15, 5.99], [4.785, 9.256, 9.847], [4.178, 10.251, 14.192], [8.996, 0.065, 7.297], [1.827, 8.555, 15.988], [5.842, 3.482, 11.819], [0.916, 9.347, 7.898], [0.402, 3.059, 12.612], [6.398, 2.762, 10.495], [8.234, 0.484, 11.357], [6.688, 1.162, 6.41], [3.197, 5.492, 10.086], [2.917, 7.122, 7.506], [8.358, 5.411, 14.543], [4.302, -0.196, 20.519], [1.963, 3.056, 19.8], [1.759, 0.482, 20.335], [7.156, -0.014, 24.53], [5.79, 6.454, 16.592], [9.452, 8.387, 14.889], [9.086, 5.762, 22.89], [8.18, 2.409, 17.678], [9.693, 4.658, 16.93], [10.35, 3.722, 22.149], [5.951, 4.63, 17.612], [9.46, 0.695, 18.233], [1.132, 8.57, 18.242], [5.542, 8.311, 15.888], [3.236, 1.245, 19.209], [6.1, 5.368, 19.683], [0.57, 2.085, 21.2], [5.684, 5.562, 23.4], [9.522, 7.222, 20.718], [6.102, 2.02, 21.455], [8.024, 5.834, 19.027], [3.997, 9.153, 23.358], [6.113, 9.939, 19.663], [10.738, 5.678, 21.536], [8.023, 7.34, 22.184], [4.441, 2.392, 20.239], [0.632, 10.335, 17.453], [6.721, 1.241, 19.576], [7.069, 4.563, 24.374], [1.507, 7.762, 20.084], [0.789, 7.263, 22.654], [5.916, 9.604, 23.34], [3.368, 6.962, 19.365], [7.161, 8.282, 20.356], [7.83, 2.428, 22.44], [6.592, 5.908, 21.596], [7.794, 9.674, 18.082], [4.086, 7.44, 21.136], [2.408, 2.225, 22.275], [10.531, 4.712, 19.587], [3.161, 0.297, 22.102], [6.482, 7.633, 23.51], [10.121, 7.418, 17.608], [8.538, 7.816, 18.921], [4.117, 5.039, 19.856], [6.802, 0.018, 21.723], [5.042, 3.849, 22.377], [9.962, 9.438, 19.507], [3.93, 6.294, 23.902], [3.347, 3.827, 21.352], [2.099, 3.861, 15.771], [9.356, 2.826, 15.905], [8.965, 9.019, 22.801], [10.309, 0.554, 22.245], [3.144, 8.683, 18.225], [9.321, 2.149, 24.479], [5.581, 0.411, 12.025], [2.257, 5.388, 21.868], [4.877, 1.04, 22.926], [8.786, 3.885, 18.971], [5.715, 5.202, 14.795], [8.599, 0.678, 23.361], [5.303, 7.029, 18.484], [10.667, 8.994, 21.528], [8.723, 3.805, 23.575], [9.615, 2.014, 19.791], [0.202, 2.444, 17.438], [7.083, 3.65, 20.061], [2.88, 7.421, 22.658], [1.875, 9.352, 22.406], [1.406, 4.08, 18.064], [9.475, 6.451, 15.918], [4.007, 9.738, 16.349], [9.186, 6.522, 11.6], [3.626, 4.677, 14.518], [6.051, 0.628, 15.948], [2.754, 0.704, 11.751], [7.504, 9.423, 15.768], [7.293, 10.277, 13.722], [9.202, 0.729, 16.008], [2.119, 5.914, 18.091], [3.703, 9.446, 12.348], [2.292, 1.021, 15.624], [0.513, 10.272, 15.184], [3.129, 2.586, 17.625], [10.318, 7.724, 12.949], [7.355, 3.139, 15.398], [0.731, 6.424, 14.777], [5.545, 1.135, 14.123], [5.979, 2.337, 17.404], [10.203, 2.846, 14.056], [4.72, 0.415, 18.104]]}, "notes_on_the_results": {"known_limit": "Where our DFT code holds a lanthanide's 4f shell in the core, it uses pslibrary's PAW files with an added f projector. That projector was set by agreement with VASP, so a repeat in VASP isn't wholly independent. "}, "run_times": ["melt and quench of 2 cells with the learned potential PET-MAD, 64 runs (164 atoms): 1,965 to 4,419 s each on 4 vCPUs (AMD EPYC, Intel Xeon).", "r²SCAN relaxation in our DFT code, 128 runs (164 atoms): 109 to 863 s each on 16 vCPUs (AMD EPYC, Intel Xeon).", "HSE06 single point in our DFT code, 4 runs (164 atoms): 542 to 845 s each on 16 vCPUs (AMD EPYC, Intel Xeon)."]}